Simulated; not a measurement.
{"formula": "SnS2", "space_group": "P-3m1", "property": "relaxed structure and ground state", "method": {"name": "r²SCAN0", "program": "dft", "in_general": "The crystal is relaxed with density functional theory in a plane-wave PAW code, using r²SCAN0, a hybrid of r²SCAN with a quarter of exact exchange, with spin. DFT starts from a learned potential's guess (PET-MAD or PET-OMat) where that lies near the starting structure, and from the starting structure too where the guess goes far. A few collinear magnetic orders are tried wherever a moment survives, and the relaxation keeps the starting symmetry unless such an order lowers it. All this is at 0 K, for perfectly ordered crystals, without zero-point energy, spin–orbit coupling, a Hubbard U or long-range dispersion forces. Here r²SCAN relaxes each crystal first and searches its magnetic orders. r²SCAN0 then relaxes it again on a coarser k-mesh, and its energy is corrected to the usual mesh by the change that r²SCAN shows between the two. In HSE06, where we tested it, that leaves an error of about 2 meV per atom in an insulator, and up to 20 in a metal. Where both functionals give a crystal no moments and a gap of over 0.15 eV, and r²SCAN shows that the coarser mesh displaces its structure, that is corrected in the same way."}, "values": {"volume_Å3_per_atom": 24.24, "density_g_per_cm3": 4.17, "formation_energy_eV_per_atom": -0.49, "band_gap_eV": 3.4, "least_direct_gap_eV": 3.72, "magnetic_order": "none"}, "structure": {"cell": {"a": 3.651, "c": 6.299}, "sites": [["Sn", "1a", 0, 0, 0], ["S", "2d", "1/3", "2/3", 0.2286]], "relaxed_in": "r²SCAN0", "starting_structure": "a measured one from the Crystallography Open Database", "before_relaxation": {"space_group": "P-3m1", "cell": {"a": 3.646, "c": 5.893}, "sites": [["Sn", "1a", 0, 0, 0], ["S", "2d", "1/3", "2/3", 0.2473]]}}, "measured": ["Measured at 294 K: a = 3.646 Å and c = 5.893 Å (Dalton transactions, 2016; COD 7038079). The relaxed volume is 7.2% larger. In the measured cell, the relaxed fractional coordinates put every atom within 0.11 Å of its measured place."], "notes_on_the_results": {"notes": ["Relaxed SnS₂: space group P-3m1, 3 atoms in the primitive cell, 24.24 Å³ per atom, 4.17 g/cm³", "Neighbours: Sn has 6 S at 2.55 Å [SnS₆ octahedron]. S has 3 Sn at 2.55 Å. The shortest Sn–Sn distance is 3.65 Å.", "The strongest bonds, judged by their lengths, form layers, and the shortest contact between those is S–S at 4.02 Å.", "Formation energy: −0.490 eV per atom, from grey Sn (space group Fd-3m) and orthorhombic S₈ (space group Fddd).", "Magnetism: no moments.", "r²SCAN had relaxed the crystal to 24.44 Å³ per atom.", "Band gap (r²SCAN0): 3.40 eV, indirect, from a point near k = (0.15, 0, 0.14) to a point near k = (0, 0.48, 0.31). The least direct gap is 3.72 eV, at a point near k = (0, 0.48, 0.24). On this structure r²SCAN's gap is 2.00 eV, and its least direct gap is 2.29 eV. Here k is in the reciprocal axes of the conventional cell."]}, "run_times": {"this_calculation": ["The learned potential PET-MAD, first guess at the structure, which DFT may not use (3 atoms): 9 s on 4 vCPUs (Intel Xeon).", "r²SCAN single point, 3 runs (3 atoms): from 1 s (75 k-points) to 4 s (144 k-points, spin-polarised) on 4 vCPUs (Intel Xeon), summing to 7 s.", "r²SCAN relaxation, 2 runs (3 atoms): 8 s (144 k-points, 10 steps) and 10 s (600 k-points, 6 steps) on 4 vCPUs (Intel Xeon).", "r²SCAN0 relaxation (3 atoms, 75 k-points, 7 steps): 24 s on 16 vCPUs (Intel Xeon).", "r²SCAN single point with band energies, 2 runs (3 atoms, 196 k-points): 2 s (bands at 127 k-points) and 2 s (bands at 31 k-points) on 4 vCPUs (Intel Xeon).", "r²SCAN0 single point with band energies (3 atoms, 196 k-points, bands at 3 k-points): 29 s on 16 vCPUs (Intel Xeon).", "Together these used 17 vCPU-minutes."]}}